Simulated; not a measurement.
{"formula": "Na2W2O7", "space_group": "Cmce", "property": "relaxed structure and ground state", "method": {"name": "r²SCANh", "program": "dft", "in_general": "The crystal is relaxed with density functional theory in a plane-wave PAW code, using r²SCANh, a hybrid of r²SCAN with a tenth of exact exchange, with spin. DFT starts from a learned potential's guess (PET-MAD or PET-OMat) where that lies near the starting structure, and from the starting structure too where the guess goes far. A few collinear magnetic orders are tried wherever a moment survives, and the relaxation keeps the starting symmetry unless such an order lowers it. All this is at 0 K, for perfectly ordered crystals, without zero-point energy, spin–orbit coupling, a Hubbard U or long-range dispersion forces. Here r²SCAN relaxes each crystal first and searches its magnetic orders. r²SCANh then relaxes it again on a coarser k-mesh, and its energy is corrected to the usual mesh by the change that r²SCAN shows between the two. That leaves an error of about 2 meV per atom in an insulator, and up to 20 in a metal. Where both functionals give a crystal no moments and a gap of over 0.15 eV, and r²SCAN shows that the coarser mesh displaces its structure, that is corrected in the same way."}, "values": {"volume_Å3_per_atom": 14.27, "density_g_per_cm3": 5.56, "formation_energy_eV_per_atom": -2.311, "band_gap_eV": 5.26, "least_direct_gap_eV": 5.28, "magnetic_order": "none"}, "structure": {"cell": {"a": 7.197, "b": 11.855, "c": 14.715}, "sites": [["Na", "8d", 0.2514, 0, 0], ["Na", "8f", 0, 0.1704, 0.345], ["W", "8e", 0.25, 0.4127, 0.25], ["W", "8f", 0, 0.2475, 0.5849], ["O", "8f", 0, 0.1232, 0.0287], ["O", "8f", 0, 0.1259, 0.781], ["O", "8f", 0, 0.1398, 0.5023], ["O", "16g", 0.2022, 0.0046, 0.3386], ["O", "16g", 0.2026, 0.2339, 0.6555]], "relaxed_in": "r²SCANh", "starting_structure": "a measured one from the Crystallography Open Database", "before_relaxation": {"space_group": "Cmce", "cell": {"a": 7.216, "b": 11.899, "c": 14.716}, "sites": [["Na", "8d", 0.2493, 0, 0], ["Na", "8f", 0, 0.1741, 0.3443], ["W", "8e", 0.25, 0.4139, 0.25], ["W", "8f", 0, 0.2469, 0.5854], ["O", "8f", 0, 0.1245, 0.0289], ["O", "8f", 0, 0.1256, 0.7816], ["O", "8f", 0, 0.141, 0.5019], ["O", "16g", 0.1991, 0.0073, 0.3361], ["O", "16g", 0.2042, 0.2323, 0.6554]]}}, "measured": ["Measured at an unlisted temperature: a = 7.216 Å, b = 11.899 Å and c = 14.716 Å (Okada et al., Acta Crystallographica B 31, 1200, 1975; COD 2106575). The relaxed volume is 0.6% smaller. In the measured cell, the relaxed fractional coordinates put every atom within 0.06 Å of its measured place."], "notes_on_the_results": {"notes": ["Relaxed Na₂W₂O₇: space group Cmce, 44 atoms in the primitive cell, 14.27 Å³ per atom, 5.56 g/cm³", "Neighbours: Na1 has 6 O (2 at 2.36, 2 at 2.40 and 2 at 2.44 Å) [NaO₆ octahedron, angles 80 to 107°]. Na2 has 6 O at 2.34 to 2.59 Å. W1 has 6 O (2 at 1.73, 2 at 1.91 and 2 at 2.25 Å) [WO₆ octahedron, uneven bonds, angles 79 to 102°]. W2 has 4 O (1 at 1.74, 1 at 1.76 and 2 at 1.80 Å) [WO₄ tetrahedron]. O1 and O4 have 1 W at 1.73 to 1.74 Å and 2 Na at 2.36 to 2.45 Å. O2 has 2 W at 1.91 Å (141° apart) and 1 Na at 2.59 Å. O3 has 1 W at 1.76 Å and 3 Na (1 at 2.34 and 2 at 2.44 Å). O5 has 2 W at 1.80 and 2.25 Å and 1 Na at 2.42 Å. The shortest Na–Na distance is 3.53 Å, W–W 3.57 Å and Na–W 3.65 Å.", "Formation energy: −2.311 eV per atom, from bcc Na (space group Im-3m), bcc W (space group Im-3m) and O₂ molecules.", "Magnetism: no moments.", "r²SCAN had relaxed the crystal to 14.35 Å³ per atom.", "Band gap (r²SCANh): 5.26 eV, indirect, from a point near k = (0.67, 0, 0) to a point near k = (0.49, 0.04, 0.31). At their nearest, the two edges' k-points lie 0.21 Å⁻¹ apart. The least direct gap is 5.28 eV, at a point near k = (0.5, 0, 0.11). On this structure r²SCAN's gap is 4.42 eV, and its least direct gap is 4.43 eV. Here k is in the reciprocal axes of the conventional cell."]}, "run_times": {"this_calculation": ["The learned potential PET-MAD, first guess at the structure, which DFT may not use (44 atoms): 14 s on 4 vCPUs (AMD EPYC).", "r²SCAN single point, 3 runs (44 atoms): from 9 s (16 k-points, spin-polarised) to 15 s (64 k-points) on 16 vCPUs (AMD EPYC), summing to 38 s.", "r²SCAN single point (44 atoms, 12 k-points): 55 s on 4 vCPUs (AMD EPYC).", "r²SCAN relaxation (44 atoms, 16 k-points, 6 steps): 12 s on 16 vCPUs (AMD EPYC).", "r²SCANh relaxation (44 atoms, 12 k-points, 6 steps): 92 s on 16 vCPUs (AMD EPYC).", "r²SCAN single point with band energies, 3 runs (44 atoms, 16 k-points): from 15 s (bands at 21 k-points) to 35 s (bands at 48 k-points) on 16 vCPUs (AMD EPYC), summing to 67 s.", "r²SCANh single point with band energies (44 atoms, 12 k-points, bands at 2 k-points): 51 s on 16 vCPUs (AMD EPYC).", "Together these used 74 vCPU-minutes."]}}